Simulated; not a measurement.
{"formula": "TiNBr", "space_group": "Pmmn", "property": "point defect", "of": {"defect": "interstitial H"}, "method": {"name": "r²SCAN+rVV10 supercell at one k-point, searched from several starting structures in PBEsol, relaxed in VASP, given its energies by single points in our DFT code, corrected for its size, and set against HSE06's band edges", "program": "VASP 6.6.1 for the supercells' structures, with our DFT code for their energies, our DFT code for the band edges and the permittivity, and pydefect 0.10.1 for the correction", "known_error": "Hydrogen's levels were 0.07 eV from measured ones on average in eight semiconductors; formation energies were 0.5 eV off for Schottky and Frenkel pairs, nearly all in halides, and a like calculation of neutral oxygen vacancies was 0.8 eV off. All those tests but the oxygen vacancies' had VASP's energies for the supercells, and not our DFT code's. The cells weren't relaxed again in our DFT code, which would usually change the energies only slightly."}, "notes": ["Charges from +1 to −1 were calculated, in a supercell of 48 atoms whose images lie 10.3 Å apart. There, at one mean-value k-point, away from Γ, VASP relaxed ten defect structures with PBEsol, and then, with r²SCAN+rVV10, the best at each charge that the defect held. A relaxation stops, often at its first step in the second functional, once it is predicted to gain under 4 meV more in the first or 8 meV in the second, and that gain is counted. One that runs out of steps may have up to 50 meV left. The size correction (after Kumagai and Oba) uses a static permittivity of 5 to 78 by axis.", "Only its likeliest places were calculated, so a lower one may have been missed. Only the nearest neighbours are listed, so longer bonds may be left out."], "caution": "The crystal's structure or ground state is in some doubt; see the notes after the results.", "structure": {"origin_choice": 2, "cell": {"a": 3.354, "b": 3.913, "c": 8.333}, "sites": [["Ti", "2a", 0.25, 0.25, 0.0903], ["N", "2b", 0.25, 0.75, 0.041], ["Br", "2b", 0.25, 0.75, 0.6718]], "relaxed_in": "r²SCAN+rVV10", "starting_structure": "a measured one from the Crystallography Open Database"}, "values": {"host_band_gap_eV": 1.6, "stable_charges": [1, 0], "transition_levels": [{"charges": "+1/0", "above_valence_band_eV": 1.59, "below_conduction_band_eV": 0.01, "kind": "shallow donor"}], "formation_energy_with_fermi_level_at_valence_band_top_eV": {"+1": -0.62, "0": 0.97}, "formation_energy_with_fermi_level_in_mid_gap_eV": 0.18, "growth_for_these_energies": {"favours_the_defect": "most", "chemical_potentials_from_elements_at_0_K_eV": {"H": -0.71}, "in_equilibrium_with": ["H₂ gas at 1000 K and 1 bar"]}}, "ground_state": {"method": "r²SCAN+rVV10", "program": "our DFT code", "energy_above_hull_meV_per_atom": 0, "magnetic_order": "none"}, "notes_on_the_results": {"notes": ["Aligned by the mean electrostatic potential, HSE06's valence-band top lies 0.35 eV below r²SCAN+rVV10's, and its conduction-band bottom 0.36 eV above r²SCAN+rVV10's, whose gap is 0.89 eV with the supercell's settings. Unless it is said below, a deep level stays put while those edges move, so its depth changes by that edge's shift.", "The formation energies and levels are from single points in our DFT code with r²SCAN+rVV10, at the same k-point, on the structures that VASP relaxed: the perfect cell's and the defect's at a charge of +1. The elements' energies are our DFT code's too, as the chemical potentials are. The structures, the spins, the orbitals that decide which states count and the band masses are VASP's. So are r²SCAN's own gap and band edges above.", "The level (+1/0) is shallow: no deeper state of its electron was found by a search that began in PBEsol, and a hydrogen-like model with a calculated band mass of 0.4 free-electron masses binds it by roughly 0.01 eV.", "At a charge of +1, it has 1 N at 1.04 Å.", "H₂ is taken as no richer than at 1000 K and 1 bar, and all else is at 0 K. Steam and hydrogen's other gaseous compounds are counted only as solids at 0 K, so in a crystal that hydrogen reduces easily the true formation energy is higher. With the Fermi level less than 0.62 eV above the valence-band top its energy is below zero, so it would form until it had pushed the Fermi level back.", "The remaining notes are on the crystal's structure and ground state.", "At its size, the gap in r²SCAN+rVV10 is typically 20 to 40% too narrow, by our tests, and can be under half the real one."]}, "run_times": {"this_property": ["Our DFT code, r²SCAN single point, 2 runs (6 atoms): 5 s (336 k-points) and 7 s (80 k-points) on 4 vCPUs.", "Our DFT code, r²SCAN single point with band energies, 2 runs (6 atoms, 210 k-points): 4 s (bands at 12 k-points) and 13 s (bands at 219 k-points) on 4 vCPUs.", "Our DFT code, HSE06 single point (6 atoms, 128 k-points): 12 s on 16 vCPUs (Intel Xeon).", "Our DFT code, r²SCAN single point with band energies (6 atoms, 216 k-points, bands at 4 k-points): 7 s on 4 vCPUs (Intel Xeon).", "Our DFT code, r²SCAN DFPT Γ-point phonons, permittivity and Born charges with their ground state (6 atoms, 210 k-points, 1,666-point k-mesh for the density and further k-points of its own for the field's response): 2.3 min on 16 vCPUs (Intel Xeon).", "pydefect, finite-size charge corrections, 10 runs: 2 to 3 s each on 4 vCPUs, summing to 25 s.", "Our DFT code, r²SCAN+rVV10 single point, 2 runs (1 k-point): 11 s (49 atoms, charged cell) and 19 s (48 atoms) on 4 vCPUs (Intel Xeon).", "Our DFT code, r²SCAN+rVV10 single point with band energies (6 atoms, 216 k-points, bands at 4 k-points): 7 s on 4 vCPUs (Intel Xeon).", "Its runs, timed or not, include those on the perfect crystal, and any on an element, but not those behind its hull of competing phases."]}}